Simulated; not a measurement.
{"material": "amorphous B₅₁Ti₂₅Al₂₄ oxide", "family": "silicate glasses and oxynitrides", "design": {"base": "B", "second": "Al", "second_percent": 24, "third": "Ti", "third_percent": 25, "fourth": null, "fourth_percent": 0, "nitrogen": 0}, "nominal_atomic_percent": {"Al": 9.14, "B": 19.43, "O": 61.9, "Ti": 9.52}, "method": "The learned potential PET-MAD-S 1.6 cooled 6 melts of about 98 atoms (starting temperature 3400 to 4100 K) at 93 to 110 K/ps, with its pressure corrected to DFT's, to 45% of their starting temperature, and then to 300 K in a few ps. r²SCAN+rVV10 then relaxed each glass's atoms and volume at 0 K. Springs kept the hot anions from pairing. So fast a quench leaves more disorder than a real glass has, and the composition may really crystallise or unmix. VASP then calculated the cells in r²SCAN+rVV10 at one k-point, without spin. A cell counts as relaxed if no force is over 0.15 eV/Å. A learned potential proposes how the ions follow a strain or a field, and directions in which it slides are pinned. That can leave one cell's modulus a fifth too high. The moduli are Voigt's averages, an upper bound. Neighbours are counted within 1.32 times the cation's usual distance to its three nearest anions, and their means are over the cations. The mean bond length averages each kind of bond's median. The formation energy is from the elements' crystals and molecules, whose runs had their own cutoff and k-meshes, with no correction. The electrons' responses are plain r²SCAN's. The spectrum is of independent electrons on a finer mesh, with the empty bands raised by HSE06's shift. Tauc's line is fitted where α is 30,000 to 200,000 per cm, and no gap is given where it ends well below the cells' lowest transitions. The index is at 633 nm, from ε∞ in a finite field, with that spectrum's dispersion.", "check_against_measurements": {"summary": "Against measurements on dense films and bulk glasses of oxides and oxynitrides, this method's mean error, and its root-mean-square error in a change, were: density 1% low and 5% (45 cases); Young's modulus 18% low and 21% (29 cases); index 1% high and 3% (34 cases); dielectric constant κ 3% low and 37% (76 cases); Tauc gap 13% low and 23% (31 cases, and 1 with no value). Over amorphous materials of all sorts, they were 1% high and 2% for 50 bond lengths, and 1% high and 13% for 53 coordination numbers. No formation energy or thermal conductivity was compared.", "properties": {"density": {"bar": "met", "least_change_taken_as_resolved": "12%"}, "Young's modulus": {"bar": "missed, with an error in a change of 21% (23% among films), against a bar of 11% and 64% for predicting no change", "least_change_taken_as_resolved": "26%"}, "refractive index": {"bar": "missed, with an error in a change of 4.1% among films, against a bar of 3.5% and 19% for predicting no change", "least_change_taken_as_resolved": "7%"}, "dielectric constant κ": {"bar": "missed, with an error in a change of 37% (45% among films), against a bar of 15% and 90% for predicting no change", "least_change_taken_as_resolved": "57%"}, "Tauc gap": {"bar": "missed, with an error in a change of 23%, against a bar of 9% and 39% for predicting no change", "least_change_taken_as_resolved": "26%"}, "mean bond length": {"bar": "missed, with an error in a change of 2.7% among films, against a bar of 2% and 22% for predicting no change", "least_change_taken_as_resolved": "4%"}, "mean coordination number": {"bar": "missed, with an error in a change of 13% (15% among films), against a bar of 10% and 69% for predicting no change", "least_change_taken_as_resolved": "17%"}}}, "density_g_per_cm3": {"mean": 2.735, "standard_error": 0.042, "cells": 6}, "youngs_modulus_gpa": {"mean": 78.881, "standard_error": 4.695, "cells": 5}, "refractive_index": {"mean": 1.77, "standard_error": 0.014, "cells": 4}, "static_dielectric_constant": {"mean": 7.771, "standard_error": 0.149, "cells": 4}, "tauc_gap_ev": {"mean": 4.356, "standard_error": 0.138, "cells": 4}, "mean_coordination": {"mean": 3.955, "standard_error": 0.018, "cells": 6}, "mean_bond_length_angstrom": {"mean": 1.668, "standard_error": 0.003, "cells": 6}, "formation_energy_ev_per_atom": {"mean": -2.873, "standard_error": 0.008, "cells": 6}, "reuss_lower_bound_on_youngs_modulus_gpa": 68.726, "neighbours": {"Al": {"O": {"number": 4.519, "median_distance_angstrom": 1.798}}, "B": {"O": {"number": 3.096, "median_distance_angstrom": 1.375}}, "O": {"Al": {"number": 0.67, "median_distance_angstrom": 1.798}, "B": {"number": 0.97, "median_distance_angstrom": 1.375}, "Ti": {"number": 0.794, "median_distance_angstrom": 1.916}}, "Ti": {"O": {"number": 5.161, "median_distance_angstrom": 1.916}}}, "spectrum": {"note": "Near and below the gap it includes the defect states that so fast a quench leaves.", "photon_energy_ev": [3.4, 3.9, 4.4, 4.9, 5.4, 5.9, 6.4, 6.9, 7.4], "epsilon_2": [0.0, 0.001, 0.038, 0.355, 1.107, 1.973, 2.115, 2.134, 2.106]}, "notes_on_the_results": {"remarks": ["Cell 4 gave no elastic constants. They came out unstable, which this method's noise can cause.", "HSE06's highest filled and lowest empty levels at Γ, which may be a defect's, lie 4.30, 4.58, 4.09, 3.81 eV apart in the cells. It puts the six levels on each side of the gap 1.30 eV further apart, on average, than r²SCAN does.", "Tauc's line is fitted to the cells' mean r²SCAN spectrum of independent electrons, raised by that much, where α is 30,000 to 200,000 cm⁻¹. α first reaches 10,000 cm⁻¹ at 4.60 eV and 100,000 cm⁻¹ at 5.20 eV.", "The cells' own indices are 1.752, 1.752, 1.809, 1.765, and those cells' mean density is 2.708 g/cm³."]}, "run_times": ["melt and quench on the learned potential PET-MAD-S 1.6 (with VASP's single points, to correct its pressure), 6 runs (97 to 100 atoms): 6,352 to 8,248 s each on 4 vCPUs (AMD EPYC).", "r²SCAN+rVV10 relaxation in VASP, 6 runs (97 to 100 atoms): 403 to 1,214 s each on 16 vCPUs (AMD EPYC, Intel Xeon).", "r²SCAN response to a field in VASP, 4 runs (97 to 100 atoms): 625 to 1,627 s each on 16 vCPUs (AMD EPYC, Intel Xeon).", "r²SCAN+rVV10 force constants in VASP, 4 runs (97 to 100 atoms): 426 to 655 s each on 16 vCPUs (AMD EPYC, Intel Xeon).", "r²SCAN+rVV10 elastic constants in VASP, 5 runs (97 to 100 atoms): 808 to 1,189 s each on 16 vCPUs (AMD EPYC).", "HSE06 levels in VASP, 4 runs (97 to 100 atoms): 159 to 177 s each on 16 vCPUs (AMD EPYC).", "r²SCAN optical spectrum in VASP, 4 runs (97 to 100 atoms): 362 to 618 s each on 16 vCPUs (AMD EPYC, Intel Xeon).", "r²SCAN response to a field in VASP (again, by damped steps, as the Born charges had missed their sum rule) (100 atoms): 2,001 s on 16 vCPUs (AMD EPYC).", "r²SCAN+rVV10 elastic constants in VASP, with no result: 1,038 s on 16 vCPUs (AMD EPYC)."]}